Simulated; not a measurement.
{"step": "AlH3(N(CH3)3)* → AlH2(N(CH3)3)* + H*", "covered_by": "O*, 10 in the cell, or 9.8 a nm²", "face": "Ru(0001)", "about": "Part of a network of reactions for the thermal atomic layer deposition of Ru on itself. The slab was cut from the crystal at rev-vdW-DF2's lattice (a = 2.711, c = 4.276 Å), and is 6.4 Å thick, with its lowest 50% of atoms held. In rev-vdW-DF2's tests of this slab with Cl, CO and an adatom, a finer k-mesh than the energies' moved an energy of adsorption by up to 0.01 eV (0.5%), a wider cell (where the site was the same) by 0.01 eV (0.6%), and more held layers by 0.07 eV (3.3%), where the percentages are of those energies' mean size.", "method": "Plane-wave PAW DFT in our DFT code. rev-vdW-DF2 made the structures and vibrations, from starts that learned potentials proposed, and r²SCAN+rVV10, optB88-vdW and RPBE are single points on those structures. optB88-vdW is close kin to rev-vdW-DF2, so their agreement shows little. RPBE has no dispersion, so it binds large fragments too weakly, to the slab and to each other. A star marks what is adsorbed. Energies are electronic, with no zero-point energy unless they say so. PET-MAD ran with D3 dispersion. The slab is Ru64, with its lowest 32 atoms held, in a cell of 1.02 nm² by 25 Å, with a dipole correction. Its k-mesh is 2×2 shifted for structures and 3×3 shifted for energies, which are extrapolated from a Gaussian smearing of 0.2 eV. Each energy had a search for lower electronic states. rev-vdW-DF2's also tested for a magnet, and the other methods have spin only where it found one. In a bond or a structure the slab's atoms are marked (s) and the layer's (l), and z is from the slab's highest atom under the layer alone. Atoms count as bonded within 1.22 times the sum of their covalent radii plus 0.1 Å, and hollows of different stacking aren't told apart. Wavenumbers are with the slab held still, so by the reduced mass the stretch of a bond to one of its atoms is too low, by up to about half where that atom is much the lighter. The layer is held still too, so the stretch of a heavy atom's bond to one of its light atoms can be several times too low. The layer's copies are spectators, and whatever the equation names is added to them. Every structure has that same count, which stay whole on the slab but are arranged anew, and its energy is taken against the layer alone, as its own search arranged it, which needn't be the lowest way. What is added can squeeze the spectators into the rest of a small cell, which can cost more than on a wide face at this coverage. Only a metal atom that is added, bare or in a complex, may bond to spectators, and not if one of its ligands is their like. Any other bond to one counts as another species, and so as another step. Whether such a layer would form, or last at a process's temperature, isn't tested here. Each reactant and product is at its lowest found, in a cell of its own with the whole layer. But AlH3(N(CH3)3)* was sought by landing the free molecule, so a lower form may lie behind a barrier. A path may pass through such a form, and the values still count from the given one.", "the_layer_alone_in_rev-vdW-DF2": {"copies_by_their_bonds": {"O to 3 Ru": 10}}, "search": "The learned potential PET-MAD began 18 scans and 40 guesses with the bonds half made, tried tops in 80 further arrangements of the spectators, and refined the lowest. DFT tried 2 of its lowest paths, and a lower one may exist. Moves between sites, of the spectators too, are taken to be faster than the step.", "known_errors": ["Against 15 barriers of small molecules on Ru, Rh, Ir and NiAl, derived from measurements (three are those of functionals that match molecular beams, one of them RPBE), the mean absolute error was 0.41 eV (46% of the mean size) in rev-vdW-DF2, 0.50 (55%) in r²SCAN+rVV10, 0.35 (39%) in optB88-vdW and 0.16 (18%) in RPBE. On average rev-vdW-DF2 put the 7 from the gas 0.56 eV (77%) too low, the 5 splittings on the surface 0.29 eV (31%) too low and the 3 recombinations 0.28 eV (22%) too high. In rev-vdW-DF2, 29 differences between them of over 0.2 eV (0.87 on average) were 58% off, and 86% had the right sign. So rev-vdW-DF2 missed our pass mark (0.2 eV and 25%, with differences under 50% off and 85% right in sign). RPBE met it. Trends between faces are barely tested. No measured case had a halogen, a precursor or a large ligand, or was on Mo or a silicide.", "In all 26 whole reactions that were checked against tabulated enthalpies (of metal halides, carbonyls and RuO₄), all four methods put the way from the gaseous precursor to the film too far uphill, by a mean 1.6 to 1.9 eV a molecule (47% to 57% of the mean size). Their spread doesn't show this error, and how it's shared among the steps is unknown.", "That check is of clean faces. Among spectators only two values were checked, water's binding among O on Ru and CO's barrier to burning among O on Rh (with 0.44 of a layer, against the measured 0.5), and the mean absolute error was 0.18 eV (20% of the mean size) in rev-vdW-DF2, 0.33 (37%) in r²SCAN+rVV10, 0.18 (21%) in optB88-vdW and 0.27 (30%) in RPBE. These are too few for a pass.", "A lower arrangement may exist. A fragment that is no step's reactant has seldom had such a start.", "Of 161 random states and tops on covered faces, a search twice as long from another seed found one lower by over 0.1 eV for 29 (18%), by 1.12 eV at most, and only a higher one for 25. It found one for 1 of the 2 that had none.", "In 14 random cases with no spin in the narrower cells, VASP's r²SCAN+rVV10 gave the saddles' heights over their two ends within 0.008 eV of this program's on average (1.0% of their mean size), and 0.04 eV at worst."], "outcome": "The top is a saddle that was converged on DFT's forces, with a negative curvature along its mode. DFT relaxations from its two sides gave the structures before and after it. Those could stop at 0.05 eV/Å, so either may be a shelf and no true minimum.", "top_above_the_reactants_eV": {"covered": {"rev-vdW-DF2": 0.58, "r²SCAN+rVV10": 0.78, "optB88-vdW": 0.52, "RPBE": 0.51, "range": "0.27 eV, 45% of their mean size (0.26 eV without RPBE)"}, "clean": {"rev-vdW-DF2": 0.1, "r²SCAN+rVV10": 0.11, "optB88-vdW": 0.12, "RPBE": 0.12}}, "top_above_the_free_molecule_eV": {"covered": {"rev-vdW-DF2": -3.07, "r²SCAN+rVV10": -3.52, "optB88-vdW": -2.99, "RPBE": -1.76, "range": "1.76 eV, 62% of their mean size (0.53 eV without RPBE)", "signs": "agree"}, "clean": {"rev-vdW-DF2": -4.06, "r²SCAN+rVV10": -4.65, "optB88-vdW": -3.84, "RPBE": -2.91}}, "rise_of_the_top_from_the_clean_face_eV": {"rev-vdW-DF2": 1.0, "r²SCAN+rVV10": 1.13, "optB88-vdW": 0.85, "RPBE": 1.15, "range": "0.30 eV, 29% of their mean size (0.28 eV without RPBE)", "signs": "agree"}, "rates": {"about": "By transition-state theory, at kT/h over the highest in free energy of the top and the two sides, with no tunnelling, diffusion or count of equivalent paths. Where two fragments meet, a constant is per site, and is to be multiplied by both coverages. The adsorbate's atoms vibrate harmonically on a rigid slab, with imaginary modes and those under 50 cm⁻¹ raised to that, which understates the entropy of what is loosely bound. They leave out the layer's own vibrations and the entropy of its arrangements. The products apart have no energy here, so no rise to them is counted.", "°C": [200, 300, 400], "forward": {"rev-vdW-DF2_zero_point_change_to_the_top_eV": -0.02, "rev-vdW-DF2_prefactor_over_the_top_at_300_°C_per_s": "3.7e+12", "log10_rate_constant_per_s": {"rev-vdW-DF2": [6.7, 7.7, 8.5], "r²SCAN+rVV10": [4.5, 5.9, 6.9], "optB88-vdW": [7.2, 8.2, 8.9], "RPBE": [7.4, 8.3, 9.0], "range": [2.9, 2.4, 2.1], "range_without_RPBE": [2.7, 2.3, 2.0]}}, "from_the_gas": {"about": "Of an ideal gas that is trapped at every collision, and then either leaves or takes this step, on 15 sites a nm². It assumes a free way to where the path begins, which may be a ready hole in the layer, so the real chance may be orders of magnitude lower.", "collisions_per_site_and_s_at_10_Pa": [8600.0, 7800.0, 7200.0], "log10_chance_per_collision_if_the_way_in_is_free": {"rev-vdW-DF2": [0.0, 0.0, 0.0], "r²SCAN+rVV10": [0.0, 0.0, 0.0], "optB88-vdW": [0.0, 0.0, 0.0], "RPBE": [0.0, 0.0, 0.0], "range": [0.0, 0.0, 0.0], "range_without_RPBE": [0.0, 0.0, 0.0]}}}, "in_rev-vdW-DF2": {"apart": {"AlH3(N(CH3)3)*": "Al to 3 Ru; H to 1 Ru (×3)", "H*": "H to 3 Ru"}, "along_the_path": {"before": {"eV_against_the_top_on_the_structures_mesh": -0.58, "parting_Al1–H16_Å": 1.79, "bonded": "Al to 3 Ru; H to 1 Ru (×3)"}, "top": {"eV_against_the_top_on_the_structures_mesh": 0.0, "parting_Al1–H16_Å": 2.57, "bonded": "Al to 3 Ru; H to 1 Ru (×3)"}, "after": {"eV_against_the_top_on_the_structures_mesh": -0.01, "parting_Al1–H16_Å": 2.91, "bonded": "Al to 3 Ru; H to 1 Ru (×3)"}}, "at_the_top": {"bonds_to_the_slab_Å": {"Al1–Ru(s)": [2.4, 2.4, 2.65], "H15–Ru(s)": [1.72], "H16–Ru(s)": [1.66], "H17–Ru(s)": [1.72]}, "own_bonds_Å": {"Al1–N6": 1.96, "C2–N6": 1.5, "N6–C7": 1.49, "N6–C11": 1.5, "Al1–H15": 1.78, "Al1–H17": 1.78}, "bader_charge_e": 1.08, "bader_charges_e": {"Al1": 2.14, "C2": 0.26, "N6": -1.18, "C7": 0.27, "C11": 0.26}, "work_function_eV": {"the_layer_alone": 6.38, "with_it": 3.74}, "wavenumbers_cm-1": "47i 45 51 77 163 184 211 236 285 289 306 404 406 408 460 491 555 563 581 794 959 967 1037 1087 1089 1121 1136 1216 1220 1237 1401 1403 1427 1431 1433 1441 1457 1459 1464 1588 1602 1750 2937 2939 2942 3020 3024 3025 3041 3042 3045", "to_the_nearest_spectators_Å": ["H17–O(l) 2.68", "H15–O(l) 2.68", "H17–O(l) 2.78"], "structure_Å": "Al1 0.00 0.00 1.74; C2 -1.16 1.21 4.02; H3 -2.09 0.71 3.71; H4 -1.09 2.16 3.48; H5 -1.17 1.38 5.10; N6 0.01 0.35 3.67; C7 -0.09 -0.96 4.37; H8 -0.08 -0.79 5.46; H9 -1.03 -1.46 4.09; H10 0.76 -1.60 4.09; C11 1.28 1.04 4.03; H12 2.14 0.41 3.77; H13 1.35 1.99 3.47; H14 1.28 1.24 5.12; H15 1.71 -0.44 1.52; H16 -0.01 -2.56 1.52; H17 -1.71 -0.42 1.53; Ru(s) 0.00 1.99 -0.01; Ru(s) 1.41 -0.36 -0.17; Ru(s) -1.41 -0.36 -0.17; Ru(s) 0.00 -2.62 -0.14; O(l) -3.99 -1.79 1.17; O(l) 4.00 -1.79 1.17; O(l) -3.97 1.19 1.36"}}, "doubts": ["The barrier to getting through the layer from the gas has no estimate here, and may be what limits this step.", "Some of these results are doubtful; see the notes after them."], "notes_on_the_results": {"doubts": ["On PET-MAD 23 of 56 starts of AlH3(N(CH3)3)* broke up, so it may split where it reaches the slab, as most of those starts put it in a ready hole in the layer. Its state is only the lowest that stayed whole.", "On PET-MAD 41 of 112 starts of AlH3(N(CH3)3)* on the clean face broke up, so it may split as it lands. Its state is only the lowest that stayed whole."]}, "run_times": ["a search for a fragment's layers with the learned potential PET-MAD (82 atoms): 707 s on 16 vCPUs (AMD EPYC).", "anneals by molecular dynamics, and relaxations with a learned potential, and not DFT (74 atoms): 107 s on one shared H100.", "relaxations with a learned potential, and not DFT (74 atoms): 1 s on one shared H100.", "rev-vdW-DF2 relaxation of a slab in our DFT code, 5 runs (74 atoms): 36 to 62 s each on 16 vCPUs (AMD EPYC, Intel Xeon).", "rev-vdW-DF2 single point on a slab in our DFT code, with a search for lower electronic states, 4 runs (74 to 91 atoms): 19 to 344 s each on 16 vCPUs (AMD EPYC).", "a search for a fragment's poses with the learned potential PET-MAD (81 atoms): 772 s on 16 vCPUs (AMD EPYC).", "a search for a step's saddles with the learned potential PET-MAD, 2 runs (81 to 91 atoms): 613 to 2,053 s each on 16 vCPUs (AMD EPYC, Intel Xeon).", "a search for a fragment's poses among spectators with the learned potential PET-MAD (91 atoms): 1,114 s on 16 vCPUs (Intel Xeon).", "rev-vdW-DF2 search for a saddle and its ends in our DFT code, with the learned potential PET-MAD choosing the steps (91 atoms): 640 s on 16 vCPUs (AMD EPYC).", "r²SCAN+rVV10 single point on a slab in our DFT code, with a search for lower electronic states, 2 runs (74 to 91 atoms): 116 to 258 s each on 16 vCPUs (AMD EPYC).", "optB88-vdW single point on a slab in our DFT code, with a search for lower electronic states, 2 runs (74 to 91 atoms): 38 to 90 s each on 16 vCPUs (AMD EPYC, Intel Xeon).", "RPBE single point on a slab in our DFT code, with a search for lower electronic states, 2 runs (74 to 91 atoms): 33 to 91 s each on 16 vCPUs (AMD EPYC, Intel Xeon).", "rev-vdW-DF2 force constants of an adsorbate by finite differences in our DFT code, 3 runs (91 atoms): 453 to 2,260 s each on 16 vCPUs (Intel Xeon)."]}